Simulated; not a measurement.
{"formula": "Ba3(BO3)P", "space_group": "P6_3/mmc", "property": "point defect", "of": {"defect": "P on O's site"}, "method": {"name": "HSE06 supercell at one k-point, with the atoms held where r²SCAN left them after a search in PBEsol, and corrected for its size", "program": "VASP 6.6.1, with our DFT code for the band gap and the permittivities, and pydefect 0.10.1 for the correction", "known_error": "This sort of defect wasn't checked systematically, but donors' levels deeper than 0.1 eV were 0.3 eV from measured ones on average, and anion vacancies' 0.5 eV."}, "notes": ["Charges from +3 to −1 were calculated, in a supercell of 48 atoms whose images lie 9.6 Å apart. There, at one mean-value k-point, away from Γ, VASP relaxed 16 defect structures with PBEsol, and then, with r²SCAN, the best at each charge that the defect held. A relaxation stops, often at its first step in the second functional, once it is predicted to gain under 4 meV more in the first or 8 meV in the second, and that gain is counted. One that runs out of steps may have up to 50 meV left. The size correction (after Kumagai and Oba) uses a static permittivity of 14.5 to 15.4 by axis.", "VASP then ran HSE06 on six of the defect's structures and on the perfect cell, with the atoms held. Those are the states that were stable in r²SCAN or might become so, and the hybrid hasn't tested any other charge. The valence-band top is the perfect cell's highest level, moved by r²SCAN's step from its k-point to the true top, and the gap of 2.3 eV is HSE06's by our DFT code.", "The remaining notes are on the crystal's structure and ground state.", "The gap in r²SCAN is typically 20 to 30% too narrow, by our tests."], "caution": "Some of these results are doubtful; see the notes after them.", "structure": {"cell": {"a": 5.515, "c": 13.615}, "sites": [["Ba", "2b", 0, 0, 0.25], ["Ba", "4f", "1/3", "2/3", 0.5989], ["B", "2c", "1/3", "2/3", 0.25], ["P", "2a", 0, 0, 0], ["O", "6h", 0.4785, 0.957, 0.25]], "relaxed_in": "r²SCAN", "starting_structure": "a measured one from the Crystallography Open Database"}, "values": {"host_band_gap_eV": 2.27, "stable_charges": [3, 1, -1], "transition_levels": [{"charges": "+3/+1", "above_valence_band_eV": 0.18, "below_conduction_band_eV": 2.09}, {"charges": "+1/-1", "above_valence_band_eV": 0.97, "below_conduction_band_eV": 1.3}]}, "ground_state": {"method": "r²SCAN", "program": "our DFT code", "energy_above_hull_meV_per_atom": 0, "magnetic_order": "none"}, "notes_on_the_results": {"notes": ["As the Fermi level rises through the gap, the defect's charge goes from +3 to +1, then −1. (+3/+1) lies 0.18 eV above the valence-band top and 2.09 eV below the conduction-band bottom. It takes more than one electron at once (negative U), and there the charge +2 lies 0.26 eV higher. (+1/−1) lies 0.97 eV above the valence-band top and 1.30 eV below the conduction-band bottom. It takes more than one electron at once (negative U), and there the charge 0 lies 0.24 eV higher.", "Counting from the valence-band top, the study from r²SCAN's energies, in the same gap, has (+3/+1) at 0.11 eV; (+1/−1) at 0.92 eV.", "At a charge of −1, it has 1 B at 1.87 Å, where O had 1 B at 1.39 Å, and lies 1.8 Å off the site. At a charge of +1, it has 1 B at 1.95 Å and 1 P at 2.30 Å, where O had 1 B at 1.39 Å, and lies 2.1 Å off the site. At a charge of +3, it has 1 B at 1.98 Å and 2 P at 2.25 Å, where O had 1 B at 1.39 Å, and lies 2.2 Å off the site, and 2 P atoms have moved 0.8 to 0.9 Å towards the defect's site.", "That near the valence-band top, and at so high a charge, (+3/+1) may not lie in the gap at all, given the error of the correction for the cell's size.", "At a charge of +1 and +3 it has moved so far that it is really an interstitial beside a vacancy. Only the nearest neighbours are listed, so longer bonds may be left out."]}, "run_times": {"this_property": ["Our DFT code, r²SCAN single point (16 atoms, 32 k-points): 7 s on 4 vCPUs (AMD EPYC).", "Our DFT code, HSE06 single point with band energies (16 atoms, 32 k-points, bands at 1 k-point): 40 s on 16 vCPUs (AMD EPYC).", "Our DFT code, r²SCAN single point with band energies (16 atoms, 81 k-points, bands at 4 k-points): 11 s on 4 vCPUs (AMD EPYC).", "Our DFT code, r²SCAN DFPT Γ-point phonons, permittivity and Born charges with their ground state (16 atoms, 50 k-points, further k-points of its own for the field's response): 51 s on 16 vCPUs (AMD EPYC).", "pydefect, finite-size charge corrections, 30 runs: 2 to 3 s each on 4 vCPUs, summing to 69 s.", "Its runs, timed or not, include those on the perfect crystal, and the semilocal search for the defect's structures."]}}